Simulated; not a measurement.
{"material": "amorphous SiO₂/largely crystalline HfO₂ with an oxide layer of 75% B and 25% Sn", "family": "dipole layers between amorphous silica and largely crystalline hafnia", "design": {"dopant": "Sn", "codopant": "B", "share": 75}, "added_cations_1e14_per_cm2": {"B": 5.44, "Sn": 1.81}, "method": "Learned potentials made this structure. NEP89 quenched the two films, and PET-MAD relaxed them, and then, with every mass set to 25 u, melted the middle of the stack at 5000 K, held it at 3200 K for 4.5 ps, cooled it to 1400 K in 9 ps and then to 100 K, and relaxed it. r²SCAN at 500 eV (PAW, Γ point, dipole correction) then relaxed it for up to 12 steps, towards 0.12 eV/Å. Atoms tagged 0 stayed where the potentials put them, and those tagged 2 moved as one body. The undoped stacks' and crystalline oxides' values were calculated beforehand in the DFT code, with the same PAW files. A threshold shift is the vacuum step of a blank, which is the same stack with a layer of HfO₂, less this stack's.", "check_against_measurements": "This method missed its check: for six elements, differences between mean shifts were 0.32 V off, where 0.25 was allowed and predicting no change gives 0.44. That supports a large change's direction, and not its size. The other quantities are unchecked. No measured shift was compared for B. No measured shift was compared for Sn.", "limits": "There is no silicon channel, gate metal or fixed charge, and the layer was put at the interface by hand. The potentials have no explicit long-range electrostatics. PET-MAD's energies favour large dipoles more than r²SCAN's do, so it probably exaggerates differences between layers. The slab's free faces can set its gap. The melt's height is fixed by an assumed volume for each oxide, which the added thickness mostly repeats.", "note": "This is one small glass. Its step scatters from glass to glass by 0.6 to 1.2 V, depending on the layer, so only the mean of many is a prediction. A state's shares are as the DFT code divides it among the atoms, and another division would give other shares.", "zero_of_the_shifts": "The blank only adds HfO₂ to HfO₂, which should shift nothing, yet its vacuum step lies 0.26 ± 0.05 V from that of the stack with no layer, for an unknown cause. So the zero of these shifts is unsure by about that much, and those from the blank were mostly more negative than the measured ones. This layer's mean shift is negative from the blank and positive from the stack with no layer, so the calculation doesn't show which way it moves a threshold.", "threshold_shift_of_all_cells_V": {"mean": -0.013, "standard_error": 0.08, "cells": 111, "mean_from_the_stack_with_no_layer": 0.24}, "r2SCAN": {"vacuum_step_hafnia_less_silica_eV": -1.8, "slab_gap_eV": 3.305, "highest_filled_state_shares": {"O": 0.95, "Si": 0.05, "Hf": 0.0, "B": 0.0, "Sn": 0.0}, "lowest_empty_state_shares": {"O": 0.53, "Si": 0.01, "Hf": 0.08, "B": 0.05, "Sn": 0.33}, "threshold_shift_V": 0.211, "largest_force_left_eV_per_angstrom": 2.851, "dopants": {"B": {"effective_coordination_number": 2.94, "oxygen_bond_angstrom": 1.368, "share_of_its_oxygens_on_Si": 0.35, "share_of_its_oxygens_on_Hf": 0.35}, "Sn": {"effective_coordination_number": 4.89, "oxygen_bond_angstrom": 2.02, "share_of_its_oxygens_on_Si": 0.2, "share_of_its_oxygens_on_Hf": 0.2}}, "Si_O_Si_bridges": 44, "oxygens_on_one_Si": 8, "O_O_bonds": 0}, "structure_from_the_learned_potentials": {"cell_angstrom": [10.5, 10.5, 29.0], "elements": "O Si O O Si O O O O O O O Si Si O O Si Si O O Si O O O O O O Si Si O Si Si O Si Si Si O Si O O O Si Si O O O O O Si Si O O Si Si O O O O O O Si O O O O Si O O O O Si O O O O Hf O O Hf O O O O O O O Hf O O O O O O Hf O O O O Hf O O O Hf Hf O O Hf Hf O O O O O O O O Hf O Hf O Hf Hf O Hf O Hf O Hf O Hf Hf O Hf O O Hf O Hf Hf O O Hf O Hf O O O B Sn O O O B O B B O Sn O O O O B B O", "tags": "111010100010011100000100100111111011000101011111000100100001010010110010122222112211112221212122112212111122211111121222122221212111212122211211111111111111111111111", "positions_angstrom": [[2.166, 2.448, 9.36], [1.883, 7.269, 11.728], [9.534, 1.731, 15.082], [10.174, 3.996, 5.357], [3.444, 0.199, 14.525], [6.128, 1.006, 5.835], [4.9, 2.029, 9.626], [4.032, 7.667, 8.458], [0.287, 7.834, 7.673], [8.171, 8.088, 8.023], [4.012, 10.13, 13.109], [9.475, 1.37, 5.748], [5.433, 10.312, 6.73], [3.686, 3.145, 9.379], [9.818, 8.535, 9.99], [9.329, 10.202, 11.892], [9.619, 8.668, 8.423], [2.504, 10.096, 6.991], [2.319, 4.42, 5.736], [2.261, 8.677, 6.189], [0.765, 8.012, 6.129], [6.947, 6.914, 10.157], [1.303, 0.606, 6.618], [10.314, 9.224, 5.518], [8.431, 7.823, 12.136], [5.412, 8.695, 6.412], [7.575, 3.194, 5.659], [2.569, 4.23, 11.936], [4.331, 8.842, 12.174], [6.918, 3.662, 14.242], [7.006, 7.154, 11.781], [9.01, 1.112, 11.156], [10.405, 4.03, 9.843], [4.936, 7.294, 7.154], [7.637, 5.096, 14.026], [0.847, 2.756, 10.271], [6.409, 2.52, 7.962], [6.594, 1.3, 9.023], [6.242, 6.45, 7.602], [10.346, 1.49, 10.331], [8.523, 5.543, 8.581], [9.684, 8.651, 11.59], [10.264, 0.127, 6.402], [7.758, 1.039, 10.051], [1.402, 3.114, 11.754], [3.189, 7.749, 12.558], [7.031, 5.791, 12.681], [5.795, 8.134, 12.276], [9.132, 2.937, 6.066], [0.816, 5.0, 5.99], [6.099, 10.469, 8.212], [2.09, 7.701, 10.176], [6.217, 2.586, 6.336], [9.75, 4.507, 8.455], [1.83, 5.673, 11.885], [9.269, 3.171, 7.67], [0.504, 5.069, 7.588], [4.152, 6.164, 6.278], [0.719, 6.55, 5.425], [4.137, 9.27, 10.614], [3.755, 4.588, 6.508], [3.642, 4.11, 10.721], [2.544, 9.824, 8.583], [3.454, 4.271, 8.072], [0.538, 8.043, 12.24], [7.463, 6.754, 8.594], [3.105, 1.804, 14.473], [8.563, 2.161, 12.268], [3.888, 0.28, 6.588], [4.923, 3.544, 6.01], [3.202, 8.626, 9.454], [9.679, 10.195, 7.865], [0.714, 8.142, 16.068], [2.795, 2.537, 21.623], [0.07, 2.528, 21.817], [4.2, 7.778, 22.113], [2.828, 0.78, 23.574], [8.079, 0.78, 23.574], [10.331, 4.362, 18.185], [3.887, 7.725, 19.875], [0.063, 6.025, 21.822], [8.073, 4.279, 23.588], [3.907, 5.892, 17.832], [6.515, 0.547, 13.944], [6.65, 5.647, 17.618], [3.953, 4.318, 19.978], [9.446, 4.275, 22.113], [2.823, 4.277, 23.583], [0.389, 0.774, 23.632], [9.302, 6.106, 17.977], [2.787, 6.023, 21.626], [10.267, 3.881, 15.978], [8.037, 6.023, 21.627], [7.882, 6.077, 19.493], [8.046, 2.539, 21.627], [0.07, 9.523, 21.814], [3.924, 0.752, 20.005], [1.196, 9.634, 18.066], [1.537, 2.528, 23.205], [8.076, 7.776, 23.578], [6.609, 7.657, 19.532], [5.635, 7.783, 23.643], [5.148, 7.986, 18.112], [10.401, 0.693, 18.242], [1.456, 4.097, 19.355], [9.224, 4.369, 19.94], [4.199, 4.279, 22.112], [6.788, 2.531, 23.21], [5.316, 9.528, 21.821], [4.726, 0.088, 15.56], [9.177, 0.726, 19.958], [9.266, 4.866, 13.981], [9.143, 7.792, 19.951], [6.692, 0.814, 19.606], [1.304, 5.88, 17.619], [0.385, 7.776, 23.638], [5.269, 4.236, 18.378], [5.639, 0.779, 23.635], [9.451, 7.774, 22.11], [5.632, 4.279, 23.641], [7.819, 9.481, 19.471], [4.205, 0.781, 22.109], [2.824, 7.776, 23.58], [6.783, 6.028, 23.213], [5.32, 2.532, 21.82], [7.819, 2.556, 19.535], [5.313, 6.031, 21.826], [2.608, 9.574, 19.489], [2.794, 9.526, 21.624], [2.577, 6.006, 19.43], [0.058, 7.889, 17.958], [9.296, 2.575, 18.154], [1.536, 9.524, 23.205], [0.93, 5.523, 14.71], [8.046, 9.526, 21.625], [2.768, 2.471, 19.563], [0.382, 4.275, 23.639], [9.456, 0.775, 22.107], [6.786, 9.528, 23.207], [1.397, 1.036, 19.551], [9.192, 9.503, 17.949], [1.532, 6.023, 23.209], [3.954, 9.618, 18.015], [5.487, 0.849, 17.944], [3.203, 3.894, 15.712], [6.5, 2.709, 17.996], [7.41, 5.98, 15.356], [6.005, 0.51, 15.214], [2.489, 5.741, 15.982], [2.211, 9.804, 15.088], [1.399, 7.653, 19.5], [0.713, 1.841, 16.74], [1.928, 8.522, 15.569], [6.704, 1.051, 16.224], [10.32, 4.808, 14.845], [3.185, 3.19, 14.513], [2.974, 7.6, 15.563], [7.868, 1.969, 14.095], [6.661, 4.384, 19.837], [3.26, 3.945, 13.369], [6.451, 9.52, 17.938], [5.758, 7.376, 16.304], [6.605, 6.35, 16.381], [10.335, 2.431, 15.905], [4.039, 2.508, 18.025]]}, "structure_after_r2SCAN": {"cell_angstrom": [10.5, 10.5, 29.0], "elements": "O Si O O Si O O O O O O O Si Si O O Si Si O O Si O O O O O O Si Si O Si Si O Si Si Si O Si O O O Si Si O O O O O Si Si O O Si Si O O O O O O Si O O O O Si O O O O Si O O O O Hf O O Hf O O O O O O O Hf O O O O O O Hf O O O O Hf O O O Hf Hf O O Hf Hf O O O O O O O O Hf O Hf O Hf Hf O Hf O Hf O Hf O Hf Hf O Hf O O Hf O Hf Hf O O Hf O Hf O O O B Sn O O O B O B B O Sn O O O O B B O", "tags": "111010100010011100000100100111111011000101011111000100100001010010110010122222112211112221212122112212111122211111121222122221212111212122211211111111111111111111111", "positions_angstrom": [[2.166, 2.444, 9.368], [1.846, 7.358, 11.698], [9.87, 1.806, 15.272], [10.174, 3.996, 5.357], [3.554, 0.503, 14.364], [6.128, 1.006, 5.835], [4.895, 1.984, 9.588], [4.032, 7.667, 8.458], [0.287, 7.834, 7.673], [8.171, 8.088, 8.023], [4.125, 10.262, 13.034], [9.475, 1.37, 5.748], [5.433, 10.312, 6.73], [3.696, 3.118, 9.336], [9.787, 8.513, 9.987], [9.292, 10.184, 11.883], [9.619, 8.668, 8.423], [2.504, 10.096, 6.991], [2.319, 4.42, 5.736], [2.261, 8.677, 6.189], [0.765, 8.012, 6.129], [6.878, 6.972, 10.105], [1.303, 0.606, 6.618], [10.314, 9.224, 5.518], [8.341, 7.825, 12.107], [5.412, 8.695, 6.412], [7.575, 3.194, 5.659], [2.632, 4.338, 11.793], [4.323, 8.902, 12.159], [7.332, 3.761, 14.266], [6.932, 7.145, 11.723], [9.022, 1.131, 11.207], [10.398, 4.022, 9.846], [4.936, 7.294, 7.154], [7.77, 5.229, 13.789], [0.858, 2.774, 10.29], [6.409, 2.52, 7.962], [6.594, 1.3, 9.023], [6.242, 6.45, 7.602], [10.383, 1.493, 10.406], [8.523, 5.543, 8.581], [9.611, 8.637, 11.576], [10.264, 0.127, 6.402], [7.758, 1.129, 10.094], [1.468, 3.204, 11.741], [3.094, 7.913, 12.587], [6.977, 5.7, 12.461], [5.718, 8.078, 12.285], [9.132, 2.937, 6.066], [0.816, 5.0, 5.99], [6.099, 10.469, 8.212], [2.057, 7.82, 10.171], [6.217, 2.586, 6.336], [9.75, 4.507, 8.455], [1.89, 5.761, 11.702], [9.269, 3.171, 7.67], [0.504, 5.069, 7.588], [4.152, 6.164, 6.278], [0.719, 6.55, 5.425], [4.164, 9.282, 10.596], [3.755, 4.588, 6.508], [3.711, 4.133, 10.62], [2.544, 9.824, 8.583], [3.454, 4.271, 8.072], [0.465, 8.034, 12.233], [7.463, 6.754, 8.594], [3.249, 2.122, 14.338], [8.753, 2.126, 12.41], [3.888, 0.28, 6.588], [4.923, 3.544, 6.01], [3.222, 8.648, 9.445], [9.679, 10.195, 7.865], [0.671, 8.429, 15.581], [2.42, 2.832, 21.046], [-0.306, 2.824, 21.241], [3.824, 8.073, 21.536], [2.452, 1.075, 22.997], [7.704, 1.075, 22.998], [10.068, 4.683, 17.753], [3.521, 8.03, 19.342], [-0.312, 6.32, 21.246], [7.698, 4.574, 23.012], [3.663, 6.227, 17.372], [6.573, 0.749, 13.735], [6.43, 5.723, 17.034], [3.577, 4.61, 19.389], [9.071, 4.57, 21.537], [2.448, 4.572, 23.007], [0.014, 1.069, 23.056], [9.042, 6.436, 17.45], [2.412, 6.318, 21.049], [10.219, 4.155, 15.471], [7.662, 6.318, 21.051], [7.513, 6.32, 18.9], [7.671, 2.834, 21.051], [-0.305, 9.818, 21.238], [3.612, 1.072, 19.372], [0.758, 10.015, 17.502], [1.162, 2.823, 22.629], [7.701, 8.071, 23.002], [6.228, 7.861, 18.871], [5.26, 8.078, 23.066], [4.717, 8.275, 17.508], [9.963, 1.039, 17.704], [1.026, 4.517, 19.12], [8.827, 4.65, 19.4], [3.824, 4.574, 21.536], [6.413, 2.826, 22.634], [4.941, 9.823, 21.245], [4.822, 0.5, 15.465], [8.83, 0.986, 19.374], [9.389, 5.339, 13.561], [8.75, 8.089, 19.393], [6.348, 1.096, 19.234], [1.116, 6.039, 17.121], [0.01, 8.072, 23.061], [4.86, 4.451, 17.743], [5.264, 1.074, 23.059], [9.076, 8.069, 21.534], [5.257, 4.574, 23.065], [7.444, 9.724, 18.918], [3.83, 1.076, 21.533], [2.449, 8.071, 23.004], [6.408, 6.323, 22.637], [4.945, 2.827, 21.244], [7.406, 2.87, 18.956], [4.938, 6.326, 21.25], [2.149, 9.893, 18.938], [2.419, 9.822, 21.048], [2.239, 6.32, 18.95], [-0.31, 8.233, 17.365], [8.933, 2.913, 17.601], [1.161, 9.819, 22.629], [1.12, 5.662, 14.271], [7.671, 9.822, 21.049], [2.22, 2.815, 18.967], [0.007, 4.57, 23.063], [9.081, 1.07, 21.531], [6.411, 9.823, 22.631], [0.993, 1.252, 19.127], [8.795, 9.78, 17.369], [1.157, 6.318, 22.633], [3.471, 9.901, 17.477], [4.918, 1.091, 17.774], [3.596, 4.331, 15.464], [6.018, 2.855, 17.447], [7.413, 6.3, 14.947], [6.17, 0.713, 15.04], [2.495, 6.061, 15.622], [2.238, 10.182, 14.866], [1.022, 7.98, 18.89], [0.772, 2.663, 16.844], [1.916, 8.898, 15.295], [7.085, 1.14, 15.941], [10.427, 5.083, 14.38], [3.443, 3.499, 14.336], [2.987, 8.0, 15.506], [8.075, 1.952, 14.261], [6.268, 4.615, 19.242], [3.428, 4.194, 13.182], [5.979, 9.857, 17.525], [5.697, 7.63, 15.854], [6.501, 6.562, 15.91], [10.521, 2.836, 15.772], [3.552, 2.773, 17.525]]}, "run_times": ["melt and quench of 2 cells with the learned potential PET-MAD, 64 runs (165 atoms): 3,891 to 7,274 s each on 4 vCPUs (AMD EPYC).", "r²SCAN relaxation, 127 runs (165 atoms): 132 to 909 s each on 16 vCPUs (AMD EPYC, Intel Xeon).", "HSE06 single point, 4 runs (165 atoms): 714 to 772 s each on 16 vCPUs (Intel Xeon)."]}